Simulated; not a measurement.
{"formula": "SrCaF4", "space_group": "R-3m", "property": "spin–orbit splittings at the band edges", "method": {"name": "r²SCAN with spin–orbit coupling", "program": "dft", "known_error": "In our tests on 11 semiconductors with no atom heavier than tellurium, r²SCAN's split-off energies were typically 5% under the measured ones (in Carrier and Wei, arXiv:cond-mat/0403409), while its gaps are usually too narrow, and its spin splittings have had only one test against measurement (Sakano et al., arXiv:1205.3005)."}, "notes": ["The bands, and so the gap, were made self-consistent with spin–orbit coupling, with no atom moved.", "The crystal has an inversion, which with time reversal keeps every level twofold, so no band's spins are split.", "Coordinates of k are in the reciprocal axes of the conventional cell.", "The remaining notes are on the crystal's structure and ground state.", "The gap of a halide in r²SCAN is typically 25 to 35% too narrow, by our tests."], "structure": {"cell": {"a": 3.979, "c": 19.408}, "sites": [["Sr", "3a", 0, 0, 0], ["Ca", "3b", 0, 0, 0.5], ["F", "6c", 0, 0, 0.1292], ["F", "6c", 0, 0, 0.3794]], "relaxed_in": "r²SCAN", "starting_structure": "a calculated one from the Alexandria database"}, "values": {"r²SCAN_gap_without_the_coupling_eV": 7.62, "r²SCAN_gap_with_the_coupling_eV": 7.62, "valence_top_at": "zone-boundary point k = (0, 0.5, 1)", "conduction_bottom_at": "Γ", "valence_spin_splitting_meV": 0, "valence_spin_splitting_coefficient_α_eV_Å": 0, "conduction_spin_splitting_meV": 0, "conduction_spin_splitting_coefficient_α_eV_Å": 0}, "ground_state": {"method": "r²SCAN", "program": "dft", "energy_above_hull_meV_per_atom": 15, "magnetic_order": "none"}, "notes_on_the_results": {"notes": ["Without the coupling, neither edge is a threefold level that lies clear of the other bands, so no split-off energy is given."]}, "run_times": {"this_property": ["r²SCAN+SOC single point with band energies (6 atoms, 108 k-points, with a search for the band edges over many further k-points): 7 s on 16 vCPUs (AMD EPYC)."]}}